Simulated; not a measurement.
{"formula": "GeIrTe", "space_group": "P2_1/c", "property": "spin–orbit splittings at the band edges", "method": {"name": "r²SCAN with spin–orbit coupling", "program": "dft", "known_error": "In our tests on 11 semiconductors with no atom heavier than tellurium, r²SCAN's split-off energies were typically 5% under the measured ones (in Carrier and Wei, arXiv:cond-mat/0403409), while its gaps are usually too narrow, and its spin splittings have had only one test against measurement (Sakano et al., arXiv:1205.3005)."}, "notes": ["The bands, and so the gap, were made self-consistent with spin–orbit coupling, with no atom moved.", "The crystal has an inversion, which with time reversal keeps every level twofold, so no band's spins are split.", "Coordinates of k are in the reciprocal axes of the conventional cell."], "caution": "The crystal's structure or ground state is in some doubt; see the notes after the results.", "structure": {"cell": {"a": 6.438, "b": 6.381, "c": 6.502, "beta": 114.48}, "sites": [["Ge", "4e", 0.1467, 0.1492, 0.3328], ["Ir", "4e", 0.2194, 0.0087, 0.7076], ["Te", "4e", 0.3404, 0.6218, 0.6352]], "relaxed_in": "r²SCAN", "starting_structure": "a calculated one from the Alexandria database"}, "values": {"r²SCAN_gap_without_the_coupling_eV": 0.94, "r²SCAN_gap_with_the_coupling_eV": 0.94, "valence_top_at": "near k = (0.06, 0, 0.36)", "conduction_bottom_at": "zone-boundary point k = (0.5, 0.5, −0.5)", "valence_spin_splitting_meV": 0, "valence_spin_splitting_coefficient_α_eV_Å": 0, "conduction_spin_splitting_meV": 0, "conduction_spin_splitting_coefficient_α_eV_Å": 0}, "ground_state": {"method": "r²SCAN", "program": "dft", "energy_above_hull_meV_per_atom": 0, "magnetic_order": "none"}, "notes_on_the_results": {"notes": ["Without the coupling, neither edge is a threefold level that lies clear of the other bands, so no split-off energy is given.", "The remaining notes are on the crystal's structure and ground state.", "Learned potentials relaxed some other structures of this formula and put them higher, and DFT didn't calculate them, so one may still be lower.", "Without spin–orbit coupling, a narrow gap in r²SCAN of a compound of Sb, Te, Hg or Tl can be too wide as well as too narrow."]}, "run_times": {"this_property": ["r²SCAN+SOC single point with band energies (12 atoms, 72 k-points, with a search for the band edges over many further k-points): 22 s on 16 vCPUs (AMD EPYC)."]}}